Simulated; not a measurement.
{"formula": "Sr2V(PO4)3", "space_group": "C2/c", "property": "effective masses", "method": {"name": "r²SCAN without spin–orbit coupling or phonons, as the bare bands' conductivity masses, averaged over each edge's carriers at 300 K", "program": "The DFT code and BoltzTraP2 26.3.1"}, "notes": ["A carrier's mass is the harmonic mean over directions.", "The distance to the next band is the least at one k-point, among the states within 0.1 eV of the edge.", "Values are capped at 50 mₑ. A heavier mass is only rough, and the interpolation's noise can make it far too light.", "Coordinates of k are in the reciprocal axes of the conventional cell.", "The remaining notes are on the crystal's structure and ground state.", "The gap in r²SCAN is typically 20 to 30% too narrow, by our tests."], "caution": "Some of these results are doubtful; see the notes after them.", "values": {"electron_mass_mₑ": 3.7, "electron_masses_by_direction_mₑ": {"along c": 1.2, "along b": "over 50", "normal to the bc plane": "over 50"}, "electron_density_of_states_mass_mₑ": 9.8, "effective_density_of_conduction_states_at_300_K_per_cm3": 7.7e+20, "conduction_bottom_at": "Γ", "distance_to_the_next_conduction_band_eV": 0.0, "hole_mass_mₑ": 6.6, "hole_masses_by_direction_mₑ": {"along b": 3.9, "at 12° from the normal to the bc plane": 5.9, "at 12° from c": 32}, "hole_density_of_states_mass_mₑ": 9.2, "effective_density_of_valence_states_at_300_K_per_cm3": 7.1e+20, "valence_top_at": "near k = (0.73, 0, −0.47)", "distance_to_the_next_valence_band_eV": 0.0}, "structure": {"cell": {"a": 10.879, "b": 12.17, "c": 8.994, "beta": 127.13}, "sites": [["Sr", "8f", 0.1422, 0.2957, 0.1768], ["V", "4a", 0, 0, 0], ["P", "4e", 0, 0.7984, 0.25], ["P", "8f", 0.2413, 0.4401, 0.554], ["O", "8f", 0.0296, 0.1206, 0.9061], ["O", "8f", 0.1186, 0.0763, 0.2323], ["O", "8f", 0.1395, 0.2656, 0.8113], ["O", "8f", 0.143, 0.3364, 0.4808], ["O", "8f", 0.1622, 0.4548, 0.0303], ["O", "8f", 0.1801, 0.0626, 0.549]], "relaxed_in": "r²SCAN", "starting_structure": "a calculated one from the Alexandria database"}, "ground_state": {"method": "r²SCAN", "program": "dft", "energy_above_hull_meV_per_atom": 100, "magnetic_order": "none"}, "notes_on_the_results": {"notes": ["Electrons, whose edge lies at Γ: 1.24 mₑ along c, 160 along b and 220 normal to the bc plane, with a harmonic mean of 3.67. Their density-of-states mass, with all bands and valleys, is 9.77 mₑ. At the edge's own wavevector, the next band lies 0.08 eV higher. Among the states within 0.1 eV of the edge, that vertical distance falls to zero.", "The gap of these bands, 1.24 eV, is well under HSE06's with spin–orbit coupling, 2.18, so their edges may be other states than the real ones, or have other shapes."], "on_the_method": {"known_error": "We have no test on bands as narrow as its electrons' and holes', whose masses depend strongly on the functional, and whose real carriers often hop as small polarons."}}, "run_times": {"this_property": ["r²SCAN single point with band energies, 5 runs (36 atoms, 3×3×3 k-mesh): from 13 s (bands at 39 k-points) to 55 s (bands at 320 k-points) on 16 vCPUs (AMD EPYC), summing to 3.1 min.", "r²SCAN single point with band energies (36 atoms, 3×3×3 k-mesh, bands at 1 k-point): 17 s on 4 vCPUs (AMD EPYC).", "BoltzTraP2, band interpolation and Boltzmann transport (36 atoms, 15 bands, 538 irreducible k-points): 7 s on 4 vCPUs (AMD EPYC).", "Together these used 51 vCPU-minutes."]}}